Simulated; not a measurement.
{"formula": "ScP2S6", "space_group": "R3", "property": "optical response and colour of a metal", "method": {"name": "r²SCAN+rVV10", "program": "dft", "known_error": "In our tests on 21 metals, its reflectance near 633 nm missed the measured one by 4 percentage points in the median, but by 19 to 28 in copper, TiN and AuAl₂, and in an earlier test by 38 in VN."}, "notes": ["The spectrum is that of independent particles, without local fields or spin–orbit coupling. The free electrons' damping isn't calculated, but taken as 0.1 eV. The transitions between bands are smeared by 0.1 eV, and their lifetimes, which would smooth peaks and dips, are left out.", "A reflectance is a flat surface's at normal incidence, and the colour is that of its mirror reflection in daylight. They and ε are means over polarisations. The film is free-standing and has that mean ε, and the sunlight is AM1.5G. The sphere is far smaller than the wavelength, and a value for a range is a mean over photon energy.", "Local fields would change ε most for light polarised perpendicular to its layers.", "The lowest plasmon is taken as the first energy at which ε₁ rises through zero with an ε₂ under 2, or under 5 if that zero is sharp. The strongest peak of energy loss can lie far higher. Over 8 eV ε₁ often grazes zero, so the plasmon can be many eV wide, and another zero could have counted. Its energy hasn't been tested against measurement."], "values": {"unscreened_plasma_energy_of_free_electrons_eV": 1.26, "least_unscreened_plasma_energy_over_polarisations_eV": 0.81, "polarisation_of_plasmon_and_onset": "across c", "lowest_plasmon_eV": 19.25, "interband_onset_eV": null, "reflectance_percent": {"450 nm": 22, "550 nm": 17, "633 nm": 15, "650 nm": 14}, "permittivity_at_633_nm": {"ε1": 5.0, "ε2": 0.71}, "interband_ε2": {"0.5 eV": 8.3, "0.75 eV": 9.4, "1 eV": 5.0, "1.25 eV": 2.2, "1.5 eV": 1.6, "2 eV": 0.63, "3 eV": 1.7, "5 eV": 8.7}, "colour_CIELAB": {"L*": 48, "a*": 1, "b*": -9, "C*": 9}, "sunlight_absorbed_by_an_opaque_piece_percent": 80, "daylight_through_a_10_nm_film_percent": 87, "width_of_hyperbolic_range_eV": 0.0, "absorption_of_a_small_sphere_in_water_um2_per_um3": {"400 to 700 nm": 2.3, "700 to 1350 nm": 6.7}, "mean_interband_ε2_from_800_to_2500_nm": 5.3}, "structure": {"cell": {"a": 6.071, "c": 19.154}, "sites": [["Sc", "3a", 0, 0, 0], ["P", "3a", 0, 0, 0.2731], ["P", "3a", 0, 0, 0.393], ["S", "9b", 0.0184, 0.3389, 0.0857], ["S", "9b", 0.0214, 0.6844, 0.9134]], "relaxed_in": "r²SCAN+rVV10", "starting_structure": "a calculated one from the Alexandria database"}, "ground_state": {"method": "r²SCAN+rVV10", "program": "dft", "energy_above_hull_meV_per_atom": 96, "magnetic_order": "none"}, "notes_on_the_results": {"notes": ["The free electrons' plasma energy is 1.26 eV (1.4 across c and 0.8 along c). The plasmon is given for light polarised across c, where the crystal conducts best. That polarisation's ε₁ first rises through zero at 0.37 eV, but with an ε₂ of 9.6 that is too damped to count as a plasmon. The lowest zero that is sharp, or has little loss, is the plasmon at 19.25 eV.", "Up to 8 eV, the mean ε₂ of the transitions between bands has local peaks of 12 at 0.6 eV, 5.9 at 3.8 eV and 8.9 at 5.0 eV. For light polarised across c, the ε₂ of the transitions between bands is already over 1 at 0.3 eV, the lowest energy that is looked at, so no onset is given. But it falls under 1 higher up. Counting only energies below 5 eV, it stays there longest from 1.70 eV, and that stretch ends at 2.71 eV. A clear window, in which it stays under 1 just above the plasmon, is looked for only where the plasmon lies under 5 eV.", "At 633 nm, depending on the polarisation, it reflects 17% across c and 9% along c, a contrast of 8 points.", "Between 0.5 and 5 eV, a small sphere of it in water absorbs with its most prominent peak at 1.10 eV, where its cross-section for each volume is 11 μm² per μm³ and ε is 1.5 + 4.2i for the polarisation that absorbs most. By 5 eV that cross-section has risen further, to 29. The sphere's plasmon needs ε₁ near −3.5 and a small ε₂.", "From 6.97 eV to 7.29 eV, ε₁ is negative for one polarisation and positive for another, and that is the widest of several such stretches. But to count as hyperbolic it has to be larger in size than ε₂ in both, and no such range is 0.05 eV wide. Within that stretch it comes nearest at 7.12 eV, where ε is −0.44 + 5.8i across c and 1.9 + 2.1i along c."]}, "run_times": {"this_property": ["r²SCAN+rVV10 single point with independent-particle optics (9 atoms, 320 k-points, 92 bands, k·p interpolation between the k-points): 25 s on 16 vCPUs (AMD EPYC)."]}}